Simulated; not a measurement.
{"formula": "In2MoO4(TeO3)2", "space_group": "P2_1/c", "property": "point defect", "of": {"defect": "Te on In's site", "site": ["In", "4e", 0.1811, 0.7408, 0.1252]}, "method": {"name": "HSE06 supercell at one k-point, with the atoms held where r²SCAN+rVV10 left them after a search in PBEsol, and corrected for its size", "program": "VASP 6.6.1, with our DFT code for the band gap and the permittivities, and pydefect 0.10.1 for the correction", "known_error": "This sort of defect wasn't checked systematically, but donors' levels deeper than 0.1 eV were 0.3 eV from measured ones on average, and anion vacancies' 0.5 eV."}, "notes": ["VASP then ran HSE06 on three of the defect's structures and on the perfect cell, with the atoms held. Those are the states that were stable in r²SCAN or might become so, and the hybrid hasn't tested any other charge. The valence-band top is the perfect cell's highest level, moved by r²SCAN's step from its k-point to the true top, and the gap of 3.9 eV is HSE06's by our DFT code. These values leave out spin–orbit coupling, which hardly changes the ground state's gap.", "Only the nearest neighbours are listed, so longer bonds may be left out.", "In such a compound of Mo, HSE06's gap may be too wide as well as too narrow, and the levels' depths err with it.", "The remaining notes are on the crystal's structure and ground state.", "In a wide-gap oxide of Ti, V, Nb, Ta, Mo or W, the gap in r²SCAN+rVV10 is typically 0 to 15% below the measured edge of absorption, by our tests."], "caution": "Some of these results are doubtful; see the notes after them.", "values": {"host_band_gap_eV": 3.92, "stable_charges": null, "transition_levels": [{"charges": "+3/+1", "above_valence_band_eV": 1.38, "below_conduction_band_eV": 2.54}, {"charges": "+1/0", "above_valence_band_eV": null, "below_conduction_band_eV": null}]}, "structure": {"cell": {"a": 11.97, "b": 5.342, "c": 16.881, "beta": 131.83}, "sites": [["In", "4e", 0.0312, 0.2079, 0.1863], ["In", "4e", 0.1811, 0.7408, 0.1252], ["Mo", "4e", 0.3304, 0.7303, 0.3924], ["Te", "4e", 0.1879, 0.1945, 0.4657], ["Te", "4e", 0.3923, 0.2346, 0.7649], ["O", "4e", 0.0163, 0.1044, 0.9153], ["O", "4e", 0.0824, 0.0486, 0.3256], ["O", "4e", 0.1023, 0.5926, 0.9791], ["O", "4e", 0.189, 0.5306, 0.3732], ["O", "4e", 0.2067, 0.0759, 0.7186], ["O", "4e", 0.2549, 0.5686, 0.779], ["O", "4e", 0.2757, 0.0848, 0.134], ["O", "4e", 0.393, 0.5825, 0.9989], ["O", "4e", 0.3973, 0.5571, 0.2021], ["O", "4e", 0.48, 0.5783, 0.418]], "relaxed_in": "r²SCAN+rVV10", "starting_structure": "a measured one from the Crystallography Open Database"}, "ground_state": {"method": "r²SCAN+rVV10", "program": "our DFT code", "energy_above_hull_meV_per_atom": 0, "magnetic_order": "none"}, "notes_on_the_results": {"notes": ["Charges from +3 to +1 were calculated, in a supercell of 120 atoms whose images lie 10.7 Å apart. There, at one mean-value k-point, away from Γ, VASP relaxed ten defect structures with PBEsol, and then, with r²SCAN+rVV10, the best at each charge that the defect held. A relaxation stops, often at its first step in the second functional, once it is predicted to gain under 4 meV more in the first or 8 meV in the second, and that gain is counted. One that runs out of steps may have up to 50 meV left. The size correction (after Kumagai and Oba) uses a static permittivity of 11.9 to 19.5 by axis. Of two sites it is on the one that is lowest at a charge of +3, by 0.91 eV in PBEsol. Its other charges were started only there, and on another site its levels may differ.", "The study in r²SCAN has these doubts. No charge more negative than +1 was calculated. The defect may rearrange again to take more carriers, so which of those are stable isn't known. The hybrid ran only on its structures, so a level beside a charge of 0 isn't settled here either.", "As the Fermi level rises through the gap, the defect's charge seems to go from +3 to +1, then 0. (+3/+1) lies 1.38 eV above the valence-band top and 2.54 eV below the conduction-band bottom. It takes more than one electron at once (negative U), and there the charge +2 lies 0.51 eV higher. (+1/0) isn't settled: at a charge of 0, its electron might trap itself in so polar a crystal, and no distortion that would trap it was calculated. It isn't known whether the defect can turn negative.", "Counting from the valence-band top, the study from r²SCAN+rVV10's energies, in the same gap, has (+3/+1) at 1.42 eV; (+1/0) not settled. Not all of that study's levels are settled.", "At a charge of +3, it has 6 O at 1.89 to 2.03 Å, where In had 6 O at 2.11 to 2.34 Å. At a charge of +1, it has 6 O at 2.02 to 2.40 Å, where In had 6 O at 2.11 to 2.34 Å."]}, "run_times": {"this_property": ["Our DFT code, r²SCAN single point, 2 runs (60 atoms): 42 s (60 k-points) and 2.1 min (12 k-points) on 16 vCPUs (Intel Xeon).", "Our DFT code, r²SCAN single point with band energies, 4 runs (60 atoms): from 67 s (12 k-points, bands at 37 k-points) to 91 s (12 k-points, bands at 20 k-points) on 16 vCPUs (Intel Xeon), summing to 5.1 min.", "Our DFT code, HSE06 single point with band energies (60 atoms, 8 k-points, bands at 1 k-point): 3.9 min on 32 vCPUs (Intel Xeon).", "Our DFT code, r²SCAN DFPT Γ-point phonons, permittivity and Born charges with their ground state (60 atoms, 12 k-points, 144-point k-mesh for the field's response in a reduced basis): 2.1 h on 32 vCPUs (Intel Xeon).", "pydefect, finite-size charge corrections, 16 runs: 2 to 3 s each on 4 vCPUs (Intel Xeon), summing to 38 s.", "Its runs, timed or not, include those on the perfect crystal, and the semilocal search for the defect's structures."]}}